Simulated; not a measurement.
{"formula": "Zr2Ir4GaSi3", "space_group": "P-4m2", "property": "Mössbauer parameters", "of": {"nucleus": "193Ir"}, "method": {"name": "r²SCAN", "program": "dft", "known_error": "These runs use's own PAW data, which differ from the ground state's."}, "notes": ["Spin–orbit coupling is left out, which can move the gradients at and beside Ir. In our tests it moved some heavy elements' by next to nothing, and Bi's in Bi₂Se₃ by over half."], "values": {"sites": {"Ir1": {"isomer_shift_mm_per_s": 0.01, "quadrupole_splitting_mm_per_s": 1.0, "Vzz_1e21_V_per_m2": 6.48, "asymmetry": 0, "Vzz_axis": "along c"}, "Ir2": {"isomer_shift_mm_per_s": 0.0, "quadrupole_splitting_mm_per_s": 0.84, "Vzz_1e21_V_per_m2": 5.44, "asymmetry": 0, "Vzz_axis": "along c"}, "Ir3": {"isomer_shift_mm_per_s": 1.2, "quadrupole_splitting_mm_per_s": -0.97, "Vzz_1e21_V_per_m2": -6.22, "asymmetry": 0.2, "Vzz_axis": "at right angles to c"}}, "mean_isomer_shift_mm_per_s": 0.6}, "structure": {"cell": {"a": 4.025, "c": 9.861}, "sites": [["Zr", "2g", 0, 0.5, 0.2503], ["Ir", "1a", 0, 0, 0], ["Ir", "1b", 0.5, 0.5, 0], ["Ir", "2g", 0, 0.5, 0.638], ["Ga", "1c", 0.5, 0.5, 0.5], ["Si", "1d", 0, 0, 0.5], ["Si", "2g", 0, 0.5, 0.8684]], "relaxed_in": "r²SCAN", "starting_structure": "a calculated one from the Alexandria database"}, "ground_state": {"method": "r²SCAN", "program": "dft", "energy_above_hull_meV_per_atom": 66, "magnetic_order": "none"}, "notes_on_the_results": {"notes": ["The parameters are for atoms at rest. Velocities are for the γ ray of 73 keV. The splitting has the sign of eQVzz, for the ground level's tabulated quadrupole moment Q of +751 mb (Stone, IAEA, INDC(NDS)-0833, 2021). A site's number counts its element's sites in the structure's order.", "By Löwdin's projections in the DFT code, Ir1's d orbitals hold 8.10 electrons, and dxy + dx²−y² − (dxz + dyz)/2 − dz² is −0.16, with z along the axis of Vzz; Ir2's d orbitals hold 8.09 electrons, and dxy + dx²−y² − (dxz + dyz)/2 − dz² is −0.15, with z along the axis of Vzz; Ir3's d orbitals hold 8.18 electrons, and dxy + dx²−y² − (dxz + dyz)/2 − dz² is +0.03, with z along the axis of Vzz. These counts move charge from anions to cations, so they compare only between sites with like neighbours, and to about 0.03 electron. A positive imbalance makes Vzz more positive, but uneven p orbitals, which aren't counted, often outweigh it.", "The isomer shift is against Ir metal, from the density at the nucleus by a straight line that is fitted to the measured shifts of 7 sites. So few sites make the known error itself unsure, and five of them are complex ions, which we calculated in salts of our own choice."]}, "run_times": {"this_property": ["r²SCAN single point with electric field gradients (10 atoms, 2,400 k-points): 72 s on 4 vCPUs (Intel Xeon).", "r²SCAN single point with electric field gradients on a coarser k-mesh as a check (10 atoms, 1,152 k-points): 60 s on 4 vCPUs (Intel Xeon).", "r²SCAN single point (10 atoms, 576 k-points): 37 s on 4 vCPUs (AMD EPYC).", "Together these used 11 vCPU-minutes."]}}